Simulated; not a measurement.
{"formula": "AcNiZn2", "space_group": "Cmcm", "property": "electric field gradients and quadrupole couplings", "method": {"name": "r²SCAN", "program": "our DFT code", "known_error": "In our tests on 74 crystals, 83 quadrupole couplings of various elements lay typically 10% from the measured ones, and within 25% four times in five, though small ones can be far off."}, "notes": ["The gradients are for atoms at rest. Vzz is the tensor's principal value of largest size. A coupling is the size of eQVzz/h, for the isotope's tabulated quadrupole moment Q (Stone, IAEA, INDC(NDS)-0833, 2021).", "The gradient at Ni is less sure than the known error says. In our repeats of gradients over 0.3 × 10²¹ V/m² that passed our other checks, our DFT code's and VASP's sizes differed by over a quarter at 17 of 48 sites of Ni and 12 of 44 of Ir, against 4% of all others.", "We haven't compared a gradient at Ac with measurement, so the known error doesn't cover it.", "The values leave out spin–orbit coupling."], "caution": "Some of these results are doubtful; see the notes after them.", "values": {"sites": {"Ac": {"Vzz_1e21_V_per_m2": 14.1, "asymmetry": 0.44}, "Ni": {"Vzz_1e21_V_per_m2": 7.09, "asymmetry": 0.1, "isotope": "61Ni", "quadrupole_coupling_size_MHz": 27.8, "highest_NQR_line_MHz": 13.9}, "Zn": {"Vzz_1e21_V_per_m2": 4.49, "asymmetry": 0.24, "Vzz_axis": "at 72° to its shortest bond (to Ni)", "isotope": "67Zn", "quadrupole_coupling_size_MHz": 13.2, "highest_NQR_line_MHz": 3.93}}}, "structure": {"cell": {"a": 4.076, "b": 10.491, "c": 7.467}, "sites": [["Ac", "4c", 0, 0.0495, 0.25], ["Ni", "4c", 0, 0.7779, 0.25], ["Zn", "8f", 0, 0.3236, 0.0588]], "relaxed_in": "r²SCAN", "starting_structure": "a calculated one from the Open Quantum Materials Database"}, "ground_state": {"method": "r²SCAN", "program": "our DFT code", "energy_above_hull_meV_per_atom": 0, "magnetic_order": "none"}, "notes_on_the_results": {"notes": ["At Ac and Ni, a coarser mesh of k-points may change the gradient by up to a quarter, or by 0.04 × 10²¹ V/m² where it is small."]}, "run_times": {"this_property": ["Our DFT code, r²SCAN single point with electric field gradients, 2 runs (8 atoms): 34 s (1,344 k-points) and 56 s (2,520 k-points) on 16 vCPUs (Intel Xeon)."]}}